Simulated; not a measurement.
{"formula": "VRh3Ge2", "space_group": "Imma", "property": "Bader charges", "method": {"name": "r²SCAN, with Bader's analysis of the density", "program": "our DFT code", "known_error": "In our tests on over 100 crystals, our DFT code's and VASP's mean charges of an element differed by 0.01 e in the median, and by about 0.3 e at most, in perchlorates, where our DFT code's match a calculation with all the electrons."}, "notes": ["Sites are numbered by element in the order of the structure's list, and are given only where an element's atoms differ by 0.05 e or more.", "A Bader charge is not an oxidation state: in a salt it's usually smaller, and in an alloy it also counts how the atoms share the space.", "Our own script averages the atoms' charges, and gives any maximum of the density on a bond between two like atoms of a non-metal or metalloid to those atoms.", "Electrons between the atoms, as in an electride, count as an atom's unless the density has a maximum there."], "caution": "The crystal's structure or ground state is in some doubt; see the notes after the results.", "structure": {"cell": {"a": 4.013, "b": 6.852, "c": 12.139}, "sites": [["V", "4e", 0, 0.25, 0.1849], ["Rh", "4a", 0, 0, 0], ["Rh", "8h", 0, 0.0348, 0.6679], ["Ge", "4e", 0, 0.25, 0.4613], ["Ge", "4e", 0, 0.25, 0.8451]], "relaxed_in": "r²SCAN", "starting_structure": "a calculated one from the Alexandria database"}, "values": {"mean_charges_e": {"V": 1.02, "Rh": -0.57, "Ge": 0.35}, "charges_of_unlike_sites_e": {"Rh1": -0.48, "Rh2": -0.62, "Ge1": 0.22, "Ge2": 0.48}, "mean_basin_volumes_Å3": {"V": 10.2, "Rh": 16.0, "Ge": 12.7}}, "ground_state": {"method": "r²SCAN", "program": "our DFT code", "energy_above_hull_meV_per_atom": 69, "magnetic_order": "antiferromagnetic"}, "notes_on_the_results": {"notes": ["The remaining notes are on the crystal's structure and ground state.", "Only some starts reach its moments, and DFT often gives such a metal moments that the real one lacks, so this one's may not be real."]}, "run_times": {"this_property": ["Our DFT code, r²SCAN single point with Bader charges (24 atoms, 384 k-points, spin-polarised): 80 s on 16 vCPUs (AMD EPYC)."]}}